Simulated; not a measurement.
{"formula": "C5H9NO5Rh", "space_group": "P-1", "property": "electric field gradients and quadrupole couplings", "method": {"name": "r²SCAN+rVV10", "program": "dft", "known_error": "In our tests on 74 crystals, 83 quadrupole couplings of various elements lay typically 10% from the measured ones, and within 25% four times in five, though small ones can be far off."}, "notes": ["The gradients are for atoms at rest. Vzz is the tensor's principal value of largest size. A coupling is the size of eQVzz/h, for the isotope's tabulated quadrupole moment Q (Stone, IAEA, INDC(NDS)-0833, 2021). A site's number counts its element's sites in the structure's order.", "Our tests had no ²H, and no ¹⁴N in a molecule. Where water or a CH₃, NH₃ or NH₄ group turns, a measured coupling is an average, and can be far smaller.", "The remaining notes are on the crystal's structure and ground state.", "In a crystal of molecules, the gap in r²SCAN+rVV10 was typically 35 to 45% narrower than by G₀W₀ in our tests."], "caution": "Some of these results are doubtful; see the notes after them.", "structure": {"cell": {"a": 6.418, "b": 7.065, "c": 9.641, "alpha": 97.08, "beta": 97.9, "gamma": 112.32}, "sites": [["N", "2i", 0.1837, 0.2361, 0.4795], ["H", "2i", 0.0689, 0.7576, 0.4073], ["H", "2i", 0.0327, 0.6391, 0.1444], ["H", "2i", 0.1068, 0.1224, 0.2648], ["H", "2i", 0.1943, 0.2639, 0.6978], ["H", "2i", 0.1801, 0.4801, 0.6275], ["H", "2i", 0.2872, 0.414, 0.0636], ["H", "2i", 0.4111, 0.1108, 0.5618], ["H", "2i", 0.4413, 0.1819, 0.3919], ["H", "2i", 0.4586, 0.6236, 0.4503], ["Rh", "2i", 0.3809, 0.9376, 0.883], ["C", "2i", 0.0413, 0.1776, 0.3537], ["C", "2i", 0.1179, 0.3103, 0.6071], ["C", "2i", 0.1718, 0.7478, 0.1026], ["C", "2i", 0.3493, 0.2902, 0.0453], ["C", "2i", 0.4073, 0.225, 0.4961], ["O", "2i", 0.1324, 0.7413, 0.9696], ["O", "2i", 0.1529, 0.8183, 0.6639], ["O", "2i", 0.2678, 0.1682, 0.9256], ["O", "2i", 0.3535, 0.8627, 0.1919], ["O", "2i", 0.4933, 0.286, 0.1469]], "relaxed_in": "r²SCAN+rVV10", "starting_structure": "a measured one from the Crystallography Open Database"}, "values": {"sites": {"N": {"Vzz_1e21_V_per_m2": -7.23, "asymmetry": 0.08, "Vzz_axis": "at 89° to its shortest bond (to C)", "isotope": "14N", "quadrupole_coupling_size_MHz": 3.58, "highest_NQR_line_MHz": 2.76}, "H1": {"Vzz_1e21_V_per_m2": 2.75, "asymmetry": 0.07, "isotope": "2H", "quadrupole_coupling_size_MHz": 0.19, "highest_NQR_line_MHz": 0.146}, "H2": {"Vzz_1e21_V_per_m2": 2.59, "asymmetry": 0.08, "isotope": "2H", "quadrupole_coupling_size_MHz": 0.179, "highest_NQR_line_MHz": 0.138}, "H3": {"Vzz_1e21_V_per_m2": 2.58, "asymmetry": 0.07, "isotope": "2H", "quadrupole_coupling_size_MHz": 0.178, "highest_NQR_line_MHz": 0.137}, "H4": {"Vzz_1e21_V_per_m2": 2.68, "asymmetry": 0.09, "isotope": "2H", "quadrupole_coupling_size_MHz": 0.185, "highest_NQR_line_MHz": 0.143}, "H5": {"Vzz_1e21_V_per_m2": 2.65, "asymmetry": 0.09, "isotope": "2H", "quadrupole_coupling_size_MHz": 0.183, "highest_NQR_line_MHz": 0.142}, "H6": {"Vzz_1e21_V_per_m2": 2.64, "asymmetry": 0.07, "isotope": "2H", "quadrupole_coupling_size_MHz": 0.182, "highest_NQR_line_MHz": 0.14}, "H7": {"Vzz_1e21_V_per_m2": 2.68, "asymmetry": 0.08, "isotope": "2H", "quadrupole_coupling_size_MHz": 0.185, "highest_NQR_line_MHz": 0.142}, "H8": {"Vzz_1e21_V_per_m2": 2.73, "asymmetry": 0.09, "isotope": "2H", "quadrupole_coupling_size_MHz": 0.188, "highest_NQR_line_MHz": 0.145}, "H9": {"Vzz_1e21_V_per_m2": 2.74, "asymmetry": 0.08, "isotope": "2H", "quadrupole_coupling_size_MHz": 0.189, "highest_NQR_line_MHz": 0.146}, "Rh": {"Vzz_1e21_V_per_m2": -7.86, "asymmetry": 0.04}, "C1": {"Vzz_1e21_V_per_m2": 3.22, "asymmetry": 0.56}, "C2": {"Vzz_1e21_V_per_m2": 3.43, "asymmetry": 0.02}, "C3": {"Vzz_1e21_V_per_m2": 3.69, "asymmetry": 0.7}, "C4": {"Vzz_1e21_V_per_m2": 3.64, "asymmetry": 0.68}, "C5": {"Vzz_1e21_V_per_m2": 3.51, "asymmetry": 0.17}, "O1": {"Vzz_1e21_V_per_m2": 9.38, "asymmetry": 0.81, "isotope": "17O", "quadrupole_coupling_size_MHz": 5.8, "highest_NQR_line_MHz": 1.59}, "O2": {"Vzz_1e21_V_per_m2": -11.4, "asymmetry": 0.73, "isotope": "17O", "quadrupole_coupling_size_MHz": 7.05, "highest_NQR_line_MHz": 1.95}, "O3": {"Vzz_1e21_V_per_m2": 9.34, "asymmetry": 0.83, "isotope": "17O", "quadrupole_coupling_size_MHz": 5.78, "highest_NQR_line_MHz": 1.57}, "O4": {"Vzz_1e21_V_per_m2": 9.13, "asymmetry": 0.93, "isotope": "17O", "quadrupole_coupling_size_MHz": 5.65, "highest_NQR_line_MHz": 1.51}, "O5": {"Vzz_1e21_V_per_m2": 9.14, "asymmetry": 0.91, "isotope": "17O", "quadrupole_coupling_size_MHz": 5.66, "highest_NQR_line_MHz": 1.52}}}, "ground_state": {"method": "r²SCAN+rVV10", "program": "dft", "energy_above_hull_meV_per_atom": 201, "magnetic_order": "none"}, "notes_on_the_results": {"notes": ["By Löwdin's projections, N's p orbital along the axis of Vzz holds 1.53 electrons, and the two across it 1.18 each on average. These counts move charge from anions to cations, so they compare only between sites with like neighbours, and to about 0.03 electron. In our tests such counts followed large changes of a gradient, but not always those of about 10%.", "Where the asymmetry is near 1, Vzz's sign and axis say little."]}, "run_times": {"this_property": ["r²SCAN+rVV10 single point with electric field gradients (42 atoms, 120 k-points): 29 s on 16 vCPUs (Intel Xeon).", "r²SCAN+rVV10 single point (42 atoms, 120 k-points): 45 s on 16 vCPUs (Intel Xeon).", "Together these used 20 vCPU-minutes."]}}